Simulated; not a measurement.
{"formula": "CaIr2Al2", "space_group": "P4/mbm", "property": "relaxed structure and formation energy", "method": {"name": "r²SCAN", "program": "our DFT code", "known_error": "On alloys and other crystals with few anions or none in our tests, it missed measured formation enthalpies by 0.05 eV per atom and volumes by 1.5% on average. Its competing phases and elements may have used any of our builds. Put on one zero, their energies agreed within 0.13 meV per atom in nine of ten, but about one magnetic run in fifty ended in another state."}, "notes": ["A learned potential took the relaxation's first steps, and DFT finished it. No distortion of lower symmetry was looked for, except any that an order of spins or orbitals brings, so the crystal may be unstable against one.", "The values with spin–orbit coupling rest on a further run, with no atom moved. All the others leave it out. In our tests on six compounds, our DFT code and VASP differed by 0.01 eV per atom on average in the coupling's effect on the formation energy.", "The hull is built from a list of measured and predicted phases of these elements, in the same method. Most of those were relaxed by a learned potential and then loosely by DFT, which in a few left the potential's cell as it was.", "In our tests the cohesive energies of 22 transition metals missed by 0.4 eV per atom on average, and a compound carries its elements' errors in proportion.", "The states at the Fermi level are averaged over about 0.1 eV.", "The formation energy is relative to fcc Ca, fcc Ir and fcc Al."], "values": {"formation_energy_eV_per_atom": -0.8, "energy_above_hull_meV_per_atom": 66, "cohesive_energy_eV_per_atom": 5.5, "band_gap_eV": 0.0, "states_at_fermi_level_per_eV_per_atom": 0.26, "unenhanced_sommerfeld_coefficient_mJ_per_K2_per_mol_of_atoms": 0.6, "density_g_per_cm3": 9.81, "volume_Å3_per_atom": 16.19, "magnetic_order": "none", "formation_energy_with_spin_orbit_eV_per_atom": -0.776, "band_gap_with_spin_orbit_eV": 0.0, "states_at_fermi_level_with_spin_orbit_per_eV_per_atom": 0.27, "dimensions_of_bonding": 3, "is_polar": false, "nearest_neighbours_Å": {"Ir–Al": 2.62, "Ca–Ir": 2.85}, "neighbours": {"Ca": "4 Ir at 2.85 Å, 2 Ca at 2.88 Å and 8 Al at 3.24 Å", "Ir": "6 Al (4 at 2.62 and 2 at 2.64 Å), 2 Ca at 2.85 Å and 2 Ir at 2.88 Å", "Al": "6 Ir (4 at 2.62 and 2 at 2.64 Å), 3 Al (2 at 2.88 and 1 at 2.96 Å) and 4 Ca at 3.24 Å"}, "lowest_mixture_of_other_formulas": [{"formula": "CaIrAl", "space_group": "P4/nmm", "share_of_atoms": 0.6, "formation_energy_eV_per_atom": -0.751, "structure_is_from": "our own calculations"}, {"formula": "IrAl", "space_group": "Pm-3m", "share_of_atoms": 0.4, "formation_energy_eV_per_atom": -1.037, "structure_is_from": "the Materials Project"}], "energy_above_that_mixture_meV_per_atom": 66}, "structure": {"cell": {"a": 7.496, "c": 2.881}, "sites": [["Ca", "2a", 0, 0, 0], ["Ir", "4g", 0.1517, 0.6517, 0], ["Al", "4h", 0.3602, 0.8602, 0.5]], "relaxed_in": "r²SCAN", "before_relaxation": {"source": "a calculated one from the Alexandria database", "space_group": "P4/mbm", "cell": {"a": 7.548, "c": 2.905}, "sites": [["Ca", "2a", 0, 0, 0], ["Ir", "4g", 0.1505, 0.6505, 0], ["Al", "4h", 0.3587, 0.8587, 0.5]]}}, "notes_on_the_results": {"notes": ["Another structure of this formula, one from OQMD in space group P4/nmm, lies 34 meV per atom below the crystal. That structure has a formation energy of −0.834 eV per atom and 18.1 Å³ per atom, and is listed with 10 atoms in its primitive cell. On its own mesh of k-points, that structure's gap is zero in r²SCAN.", "No lower state came from starting with parallel spins."]}, "run_times": {"relaxation_and_ground_state": ["The learned potential PET-MAD, first guess at the structure, which DFT may not use (10 atoms): 17 s on 4 vCPUs (AMD EPYC).", "Our DFT code, r²SCAN single point, 5 runs (10 atoms): from 10 s (192 k-points, light settings) to 22 s (550 k-points) on 4 vCPUs (Intel Xeon), summing to 78 s.", "Our DFT code, r²SCAN relaxation (10 atoms, 224 k-points, 6 steps): 25 s on 4 vCPUs (Intel Xeon).", "Our DFT code, r²SCAN single point with band energies (10 atoms, 288 k-points, bands at 158 k-points): 8 s on 16 vCPUs (Intel Xeon).", "Our DFT code, r²SCAN single point with density of states (10 atoms, 108 k-points, 864-point k-mesh for the density of states): 19 s on 4 vCPUs (Intel Xeon).", "Our DFT code, r²SCAN+SOC single point with density of states (10 atoms, 108 k-points, 864-point k-mesh for the density of states): 18 s on 16 vCPUs (Intel Xeon).", "Together these used 16 vCPU-minutes."]}}